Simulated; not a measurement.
{"formula": "CsTlZrF6", "space_group": "P312", "property": "effective masses", "method": {"name": "r²SCAN without spin–orbit coupling or phonons, as the bare bands' conductivity masses, averaged over each edge's carriers at 300 K", "program": "The DFT code and BoltzTraP2 26.3.1"}, "notes": ["A carrier's mass is the harmonic mean over directions.", "The distance to the next band is the least at one k-point, among the states within 0.1 eV of the edge.", "Spin–orbit coupling on its heavy atoms can change the masses markedly.", "Coordinates of k are in the reciprocal axes of the conventional cell.", "The remaining notes are on the crystal's structure and ground state.", "The gap of a halide in r²SCAN is typically 25 to 35% too narrow, by our tests.", "With spin–orbit coupling a gap in r²SCAN is usually too narrow, so it needn't be nearer the real one than the gap without."], "caution": "Some of these results are doubtful; see the notes after them.", "values": {"electron_mass_mₑ": 1.4, "electron_masses_by_direction_mₑ": {"in the ab plane": 3.7, "along c": 0.62}, "electron_density_of_states_mass_mₑ": 1.9, "effective_density_of_conduction_states_at_300_K_per_cm3": 6.7e+19, "conduction_bottom_at": "A", "distance_to_the_next_conduction_band_eV": 0.84, "hole_mass_mₑ": 11, "hole_masses_by_direction_mₑ": {"in the ab plane": 8.4, "along c": 31}, "hole_density_of_states_mass_mₑ": 13, "effective_density_of_valence_states_at_300_K_per_cm3": 1.2e+21, "valence_top_at": "near k = (0.33, 0.33, 0.44)", "distance_to_the_next_valence_band_eV": 1.35}, "structure": {"cell": {"a": 6.649, "c": 5.585}, "sites": [["Cs", "1a", 0, 0, 0], ["Tl", "1d", "1/3", "2/3", 0.5], ["Zr", "1f", "2/3", "1/3", 0.5], ["F", "6l", 0.4162, 0.0797, 0.7022]], "relaxed_in": "r²SCAN", "starting_structure": "a calculated one from the Alexandria database"}, "ground_state": {"method": "r²SCAN", "program": "dft", "energy_above_hull_meV_per_atom": 51, "magnetic_order": "none"}, "notes_on_the_results": {"on_the_method": {"known_error": "We have no test on bands as narrow as its holes', whose masses depend strongly on the functional, and whose real carriers often hop as small polarons."}}, "run_times": {"this_property": ["r²SCAN single point with band energies, 3 runs (9 atoms, 4×4×4 k-mesh): from 5 s (bands at 1 k-point) to 18 s (bands at 98 k-points) on 4 vCPUs, summing to 40 s.", "r²SCAN single point with band energies, 3 runs (9 atoms, 4×4×4 k-mesh): from 6 s (bands at 227 k-points) to 27 s (bands at 320 k-points) on 16 vCPUs, summing to 49 s.", "BoltzTraP2, band interpolation and Boltzmann transport (9 atoms, 2 bands, 329 irreducible k-points): 3 s on 4 vCPUs (AMD EPYC).", "Together these used 16 vCPU-minutes."]}}